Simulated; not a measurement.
{"property": "adsorption energy", "adsorbate": "ZnMe2", "adsorbate_name": "dimethylzinc", "adsorbate_formula": "C2H6Zn", "surface": "bare RuAl(110)", "series": ["Adsorption of ZnMe2 on bare silicides and aluminides, changing the compound"], "definition": "The energy of the slab with one adsorbate, less those of the relaxed clean slab and the free adsorbate, so that a negative one means binding. It has no zero-point, thermal or spin–orbit term.", "method": "Plane-wave PAW DFT, with a dipole correction and Gaussian smearing of 0.2 eV, extrapolated to none. r²SCAN+rVV10 relaxed the slabs at a cutoff of 570 eV with a shifted 2×2 mesh, and their energies are single points with a Γ-centred 3×3 mesh. rev-vdW-DF2 and vdW-DF2 each relaxed the lowest structure and its references again, with no search of its own (so a looser form may be lower in it) and with the slab scaled to its own lattice, at 510 eV (570 for vdW-DF2). The free adsorbate is in a box, at Γ with 0.01 eV of smearing, relaxed from a conformer that the learned potential OrbMol chose. The DFT code's cutoffs are the middle of a smooth edge, and its single points have its search for lower electronic states. The slab's runs have no spin, though r²SCAN+rVV10 would lower the clean one's free energy at this smearing by 0.04 eV by making it magnetic, which is probably an artefact.", "slab": "The slab was cut from the bulk crystal, with 4 atomic layers. The lowest 2 are held at the bulk's places. Its cell has 32 Ru and 32 Al, and one adsorbate on one side, which is 1.00 per nm².", "search": "The learned potential PET-MAD with D3 and another learned potential proposed poses from 240 starts and 48 further moves. DFT took a few steps in 11 trials, and went on to relax 6. The search was for the whole molecule, and didn't look for its reactions, whose products may lie much lower. Starts were put in contact, so a barrier may lie between the gas and a structure here.", "known_errors": "Against 16 measured energies of NH₃ and small organic molecules on Cu, Ag, Au and Pt, r²SCAN+rVV10 failed our check. It missed them by 0.22 eV on average (31% of their mean), always binding too strongly, and changes between like cases by 0.22 eV (42%). The other methods' errors in the energies were 11% in rev-vdW-DF2, 34% in vdW-DF2 and 55% in RPBE (4 cases). None of those adsorbates had Zn. Against the RPA on its own structures, on Cu, Ru, Mo and TiN, r²SCAN+rVV10 bound molecules more strongly by 0.42 eV on average (44%, in 38 cases), and atoms and radicals by 0.45 eV (12%, in 17). rev-vdW-DF2 did so by 21% and 13%. In 70 random cases, two searches that were at least as thorough as this one differed by over 0.05 eV in five (by up to 1.2 eV, or about 50%), and in a sixth only one of them found a minimum with the molecule whole. So a lower structure is missed in a few per cent or more. In 25 cases, 1.3 to 2 times the area moved the energy by 0.02 eV on average (1%), and 0.19 at most. On ten metallic faces two more held layers moved CO's and O's energies by 0.06 eV on average (2%), and by 0.13 at most.", "adsorption_energy_eV": {"r²SCAN+rVV10": -1.8, "rev-vdW-DF2": -1.45, "vdW-DF2": -0.68}, "agreement": "The 3 functionals agree on the sign. They span 1.12 eV, or 62% of r²SCAN+rVV10's value.", "lower_product_from_another_start": {"about": "So in r²SCAN+rVV10 the whole adsorbate is at best metastable. The barrier to this wasn't calculated and may be high, and other products may lie lower.", "binding": "It is split into CH3Zn (bonded to the surface's Ru) and CH3 (bonded to the surface's Al and Ru). Within the adsorbate 1 Zn–C bond opened.", "energy_from_the_same_zero_eV": {"r²SCAN+rVV10": -2.27, "rev-vdW-DF2": -1.95, "vdW-DF2": -1.07}}, "log10_of_the_desorption_rate_per_s": {"about": "Only an estimate, which takes the binding energy for the barrier. Its prefactor of 1e16 per second is assumed, and could be off by two or three powers of ten. Each 0.1 eV of error in the energy is about another, and r²SCAN+rVV10 mostly binds too strongly, so the true rate is probably higher, and may lie outside the range. A reaction may come first.", "150 °C": {"r²SCAN+rVV10": -5, "range_over_the_functionals": [-5, 8]}, "300 °C": {"r²SCAN+rVV10": 0, "range_over_the_functionals": [0, 10]}}, "in_r²SCAN+rVV10": {"geometry": {"about": "A bond here is a distance within 0.4 Å of the sum of two covalent radii, or 0.3 Å with H.", "binding": "Its Zn is bonded to 2 Ru of the surface.", "bonds_to_the_surface": {"adsorbate Zn (which had bonds to 2 C) to surface Ru": {"ang": [2.5, 2.5], "bond_index_ICOBI": [0.12, 0.12]}}, "height_of_its_lowest_Zn_over_the_outermost_Al_and_Ru_ang": 2.06, "its_most_changed_bonds_free_and_adsorbed_ang": {"Zn–C": [[1.914, 1.994], [1.914, 1.994]]}, "angles_free_and_adsorbed_deg": {"at its bonded Zn": [[180.0], [139.3]]}, "largest_move_in_the_slab_but_for_H_ang": {"Ru": 0.16}, "shortest_distance_to_its_periodic_images_ang": 6.26}, "parts_of_the_energy_eV": {"straining_the_slab": 0.15, "straining_the_adsorbate": 0.58, "between_its_periodic_images_without_the_slab": 0.0, "joining_the_two_in_those_shapes": -2.53}, "rVV10's_term_within_the_whole_eV": -0.41, "bader_charges_e": {"net_on_the_adsorbate's_atoms": -0.1, "at_its_closest_bonds_before_and_after": {"adsorbate Zn (which had bonds to 2 C)": [0.8, 0.62], "surface Ru": [-1.84, -1.71]}}, "dipole_of_the_free_adsorbate_debye": 0.0, "work_function_clean_and_covered_eV": [4.82, 4.39], "d_band_centre_of_the_clean_site_from_the_fermi_level_eV": {"Ru": -0.92}, "other_relaxed_structures": [{"binding": "Its Zn is bonded to 2 Al and 2 Ru of the surface; 2 of its C are each bonded to 1 Ru of the surface.", "closest_bonds": ["adsorbate Zn (which had bonds to 2 C) to surface Ru, 2.65 Å", "adsorbate Zn (which had bonds to 2 C) to surface Ru, 2.65 Å"], "energy_from_the_same_zero_eV": -1.73}], "structure": {"about": "In Å, from the slab's nearest atom, with z along the outward normal.", "cell_ang": [[11.907, 0.0, 0.0], [-5.954, 8.42, 0.0], [0.0, 0.0, 27.0]], "adsorbate": ["Zn 1.59 0.00 1.93", "C -0.28 0.00 2.63", "H -0.29 0.90 3.24", "H -0.29 -0.89 3.25", "H -1.23 0.00 2.08", "C 3.46 -0.01 2.63", "H 3.46 -0.91 3.25", "H 4.41 0.00 2.09", "H 3.46 0.89 3.25"], "nearest_atoms_of_the_slab": ["Ru 0.00 0.00 0.00", "Ru 3.17 -0.01 0.00", "Ru -2.88 0.00 -0.15", "Ru 6.06 0.00 -0.15", "Al 1.58 -2.07 -0.14", "Al 1.59 2.06 -0.14", "Al -1.41 2.15 -0.14", "Al -1.41 -2.15 -0.15", "Al 4.58 -2.15 -0.14", "Al 4.58 2.14 -0.15"]}}, "as_the_other_functionals_relaxed_it": {"rev-vdW-DF2": {"lattice_longer_by_percent": 0.5, "bond_from_its_Zn_to_Ru_ang": 2.53}, "vdW-DF2": {"lattice_longer_by_percent": 2.7, "bond_from_its_Zn_to_Ru_ang": 2.66}}, "orbital_levels_from_the_vacuum_eV": {"about": "An empty level within 1.2 eV of the vacuum is left out.", "r²SCAN+rVV10": {"free_adsorbate": {"highest_filled": -6.28}}}, "runs_below": "They are those on the slab with its adsorbate, and any that ran out of memory. The references' had like inputs, and are left out with their warnings. The first steps were stopped after six on purpose, which the DFT code can call a failure.", "run_times": ["relaxations with a learned potential, and not DFT (73 atoms): 34 s on one shared H100.", "search for poses with the learned potential PET-MAD-S 1.6.0 and D3 (73 atoms): 580 s on 16 vCPUs (AMD EPYC).", "r²SCAN+rVV10 first steps from several poses in the DFT code, 4 runs (73 atoms): 146 to 1,848 s each on 8 vCPUs (AMD EPYC, Intel Xeon).", "r²SCAN+rVV10 relaxation, 4 runs (73 atoms): 65 to 541 s each on 8 vCPUs (AMD EPYC, Intel Xeon).", "r²SCAN+rVV10 single point, 3 runs (73 atoms): 229 to 717 s each on 8 vCPUs (AMD EPYC, Intel Xeon).", "rev-vdW-DF2 relaxation, 2 runs (73 atoms): 103 to 215 s each on 8 vCPUs (Intel Xeon).", "rev-vdW-DF2 single point, 2 runs (73 atoms): 69 to 190 s each on 8 vCPUs (AMD EPYC, Intel Xeon).", "vdW-DF2 relaxation, 2 runs (73 atoms): 294 to 801 s each on 8 vCPUs (Intel Xeon).", "vdW-DF2 single point, 2 runs (73 atoms): 97 to 244 s each on 8 vCPUs (AMD EPYC, Intel Xeon)."]}